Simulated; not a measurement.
{"formula": "RhF3", "space_group": "Fd-3m", "property": "elastic stiffness", "method": {"name": "r²SCAN, from the stresses under strains of about 1% with the atoms relaxed, at 0 K", "program": "dft", "known_error": "In our tests of r²SCAN on semiconductors and insulators without moments, the bulk modulus was typically 6% from the measured one (167 crystals), and the shear modulus 4%, mostly too high (57)."}, "notes": ["The constants are the independent ones, in Voigt's notation.", "The first three moduli are a polycrystal's, as Hill's means of Reuss's and Voigt's bounds, and they give the sound speeds and the Debye temperature. The hydrostatic bulk modulus is a single crystal's, in the limit of zero pressure. The minimum conductivity is Cahill's estimate of what vibrations alone would carry in the same solid fully disordered, at high temperature, and isn't the crystal's.", "An elastically stable crystal can still have unstable vibrations.", "The remaining notes are on the crystal's structure and ground state.", "In our tests on compounds of Rh, Ir, Pd, Pt or Au with oxygen or a halogen, the gap in r²SCAN was typically 30 to 50% narrower than HSE06's, which may itself be too wide."], "values": {"bulk_modulus_GPa": 49.9, "shear_modulus_GPa": 31.5, "young_modulus_GPa": 78.0, "poisson_ratio": 0.24, "elastically_stable": true, "elastic_constants_GPa": {"C11": 85.8, "C12": 31.9, "C44": 34.9}, "density_g_per_cm3": 3.92, "hydrostatic_bulk_modulus_GPa": 49.9, "bulk_modulus_bounds_GPa": [49.9, 49.9], "shear_modulus_bounds_GPa": [31.2, 31.7], "universal_anisotropy_index": 0.08, "bulk_over_shear_modulus": 1.58, "young_moduli_along_x_y_z_GPa": [68.5, 68.5, 68.5], "linear_compressibilities_along_x_y_z_per_TPa": [6.68, 6.68, 6.68], "longitudinal_sound_speed_km_per_s": 4.84, "transverse_sound_speed_km_per_s": 2.83, "mean_sound_speed_km_per_s": 3.14, "debye_temperature_K": 364, "minimum_lattice_thermal_conductivity_W_per_m_K": 0.89}, "structure": {"origin_choice": 2, "cell": {"a": 10.27}, "sites": [["Rh", "16c", 0, 0, 0], ["F", "48f", 0.3261, 0.125, 0.125]], "relaxed_in": "r²SCAN", "starting_structure": "a calculated one from the Open Quantum Materials Database"}, "ground_state": {"method": "r²SCAN", "program": "dft", "energy_above_hull_meV_per_atom": 31, "magnetic_order": "none"}, "notes_on_the_results": {"notes": ["The remaining notes are on the crystal's structure and ground state.", "The crystal lies 31 meV per atom above another structure of this formula, a measured one (COD 2310599) in space group R-3c."]}, "run_times": {"this_property": ["r²SCAN relaxation in a fixed cell for the elastic constants, 2 runs (16 atoms, 4×4×4 k-mesh, 3 steps): 9 to 10 s each on 16 vCPUs (AMD EPYC).", "r²SCAN relaxation in a fixed cell for the elastic constants (16 atoms, 4×4×4 k-mesh, 1 step): 10 s on 4 vCPUs (AMD EPYC).", "Together these used 5.7 vCPU-minutes."]}}